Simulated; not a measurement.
{"material": "amorphous Ta₀.₉Nb₀.₁O₂.₅ on Si", "family": "amorphous insulators on silicon, germanium and other cubic channels", "design": {"channel": "Si", "host": "Ta", "guest": "Nb", "share": 0.1, "nitrogen": 0}, "what": "one cell of amorphous Ta₀.₉Nb₀.₁O₂.₅", "formula": "Nb3Ta25O70", "method": "Quenched from the melt with the learned potential PET-MAD, which also gave the vibrations, and relaxed with its cell in r²SCAN (our DFT code). The gap with vibrations is from one snapshot, so its difference from the gap at rest is noisy. A gap is at Γ. It passes over one filled level for every 20 anions, and up to as many empty ones that are spread over fewer than ten atoms. The optical permittivity is from r²SCAN in VASP.", "check_against_measurements": {"summary": "This method failed its check, against internal photoemission from one group on 12 channels and photoemission from seven groups on silicon. Between channels, a change in the insulator's conduction edge over the channel's valence edge was 0.68 eV off (root mean square), where 0.5 was allowed and predicting no change gives 0.70. A change of insulator was 0.69 eV off for electrons, against 0.64, and 0.87 for holes, against 0.92. Without silica, both were about twice as far off as predicting no change. Against internal photoemission, the conduction edges of insulators other than silica lay 0.5 eV too low on silicon, on average, and 0.5 eV too high on germanium. Barriers for holes were 0.7 eV too high on average, and Al₂O₃'s and HfO₂'s on silicon 0.9 to 2.3 eV too high. Nine of the alloy channels weren't compared, SiGe among them. The channel's gap, which the barrier for electrons subtracts, is unchecked, as are the density, the permittivity and the bonds.", "properties": {}}, "caveats": ["By our own rule, a cell is partly crystallised if its cations' strongest Bragg peak is over half a perfect crystal's. Glassy ones have 0.15 to 0.4 of it, and some lie between.", "The hybrid's gaps of these glasses can miss those of real films by about 2 eV either way. Silica's is 9.9 eV against a measured 8.9 (Afanas'ev and Stesmans, 2000)."], "quench_ps": 13.8, "partly_crystallised": false, "density_g_cm3": 6.267, "optical_permittivity_zz": 3.816, "gap_ev": {"r2scan": 3.841, "hse06": 4.895, "dielectric_dependent_pbe0": 5.773, "dielectric_dependent_pbe0_with_vibrations": 5.46}, "cations": {"Nb": {"anions_around": 5.333, "median_bond_angstrom": 1.928}, "Ta": {"anions_around": 5.32, "median_bond_angstrom": 1.929}}, "largest_force_left_ev_angstrom": 0.057, "structure_from_learned_potential": {"lattice_angstrom": [[11.623, 0.0, 0.0], [0.0, 11.623, 0.0], [0.0, 0.0, 11.623]], "sites_fractional": [["O", 0.0254, 0.9523, 0.5885], ["Ta", 0.0858, 0.2117, 0.9475], ["Ta", 0.5045, 0.2552, 0.1673], ["O", 0.6401, 0.5403, 0.5665], ["Ta", 0.688, 0.0553, 0.536], ["Ta", 0.9046, 0.8417, 0.6255], ["O", 0.064, 0.2697, 0.4646], ["O", 0.7699, 0.9094, 0.5668], ["O", 0.6106, 0.3769, 0.754], ["O", 0.2327, 0.6274, 0.8507], ["O", 0.9395, 0.7994, 0.4486], ["O", 0.9962, 0.6932, 0.6542], ["O", 0.178, 0.0983, 0.5752], ["O", 0.2453, 0.7266, 0.372], ["O", 0.8047, 0.3853, 0.5971], ["Ta", 0.2943, 0.988, 0.0384], ["O", 0.0564, 0.2156, 0.1051], ["O", 0.3944, 0.4258, 0.821], ["O", 0.6555, 0.1923, 0.1618], ["Ta", 0.8194, 0.7703, 0.0535], ["O", 0.5255, 0.3064, 0.999], ["Ta", 0.6563, 0.6911, 0.5348], ["O", 0.9864, 0.1956, 0.6595], ["O", 0.4381, 0.8654, 0.3772], ["O", 0.7044, 0.67, 0.823], ["O", 0.7018, 0.123, 0.9599], ["O", 0.1278, 0.5235, 0.4376], ["O", 0.8786, 0.0898, 0.1835], ["O", 0.1977, 0.0893, 0.9455], ["Ta", 0.6406, 0.3702, 0.6], ["O", 0.4628, 0.6418, 0.7824], ["Ta", 0.7465, 0.5301, 0.9117], ["O", 0.8802, 0.5676, 0.4664], ["Ta", 0.0527, 0.0694, 0.1872], ["O", 0.5085, 0.3839, 0.2643], ["O", 0.5953, 0.5514, 0.9625], ["O", 0.8909, 0.8973, 0.7755], ["Ta", 0.4153, 0.4506, 0.3828], ["Ta", 0.3584, 0.3706, 0.9713], ["O", 0.0457, 0.0561, 0.3514], ["O", 0.2654, 0.8566, 0.56], ["Ta", 0.3291, 0.5553, 0.7405], ["Ta", 0.7443, 0.0582, 0.1051], ["O", 0.1172, 0.9169, 0.7974], ["Ta", 0.6518, 0.2538, 0.8784], ["O", 0.3243, 0.5115, 0.0317], ["O", 0.7465, 0.371, 0.9493], ["Ta", 0.5039, 0.9712, 0.2729], ["O", 0.7898, 0.704, 0.6262], ["O", 0.2422, 0.8435, 0.9884], ["Ta", 0.8829, 0.6927, 0.3536], ["O", 0.0088, 0.6239, 0.2762], ["O", 0.3256, 0.6409, 0.6001], ["O", 0.6496, 0.2145, 0.5535], ["O", 0.2156, 0.3139, 0.9235], ["O", 0.4461, 0.6074, 0.4114], ["Ta", 0.5646, 0.7104, 0.897], ["Ta", 0.1743, 0.611, 0.2928], ["O", 0.5296, 0.168, 0.8066], ["O", 0.0159, 0.4344, 0.6329], ["O", 0.9599, 0.7778, 0.9601], ["O", 0.5044, 0.3885, 0.5041], ["O", 0.6622, 0.7673, 0.0274], ["O", 0.4222, 0.0313, 0.95], ["Nb", 0.9102, 0.5608, 0.6268], ["O", 0.9923, 0.321, 0.8636], ["Ta", 0.1556, 0.3959, 0.5239], ["Ta", 0.2795, 0.6786, 0.0023], ["O", 0.7117, 0.7049, 0.3858], ["Nb", 0.0136, 0.1177, 0.5025], ["Ta", 0.1947, 0.9632, 0.6546], ["Ta", 0.3727, 0.7497, 0.4832], ["O", 0.289, 0.5003, 0.2755], ["O", 0.5448, 0.8676, 0.8384], ["O", 0.9763, 0.0934, 0.9022], ["O", 0.8313, 0.6026, 0.0256], ["Ta", 0.9068, 0.3127, 0.7245], ["O", 0.4041, 0.93, 0.1539], ["O", 0.8448, 0.7747, 0.2106], ["Ta", 0.486, 0.0115, 0.7913], ["O", 0.8204, 0.9361, 0.0142], ["O", 0.6149, 0.0189, 0.4039], ["O", 0.4591, 0.1279, 0.2628], ["O", 0.8521, 0.5012, 0.7738], ["Nb", 0.9946, 0.9283, 0.9054], ["O", 0.0381, 0.9542, 0.0783], ["O", 0.521, 0.7717, 0.5648], ["O", 0.3377, 0.9998, 0.7292], ["O", 0.2925, 0.3584, 0.4435], ["O", 0.6423, 0.9572, 0.1842], ["O", 0.238, 0.4387, 0.6581], ["O", 0.1915, 0.6664, 0.1375], ["O", 0.7778, 0.227, 0.7697], ["O", 0.853, 0.1052, 0.4975], ["O", 0.5817, 0.0125, 0.6533], ["O", 0.3516, 0.2713, 0.1103], ["O", 0.2157, 0.0537, 0.1725], ["O", 0.4312, 0.7146, 0.0102]]}, "structure_after_r2scan": {"lattice_angstrom": [[11.961, 0.181, 0.237], [0.181, 11.55, 0.136], [0.237, 0.136, 11.368]], "sites_fractional": [["O", 0.0409, 0.9566, 0.5942], ["Ta", 0.086, 0.212, 0.9411], ["Ta", 0.4983, 0.253, 0.1638], ["O", 0.6805, 0.5473, 0.5816], ["Ta", 0.6523, 0.0498, 0.5482], ["Ta", 0.8736, 0.9022, 0.6089], ["O", 0.1268, 0.2612, 0.458], ["O", 0.7069, 0.8868, 0.6141], ["O", 0.6283, 0.3916, 0.7563], ["O", 0.2062, 0.6205, 0.861], ["O", 0.9127, 0.8481, 0.4473], ["O", 0.0604, 0.6464, 0.6511], ["O", 0.212, 0.0702, 0.5591], ["O", 0.2644, 0.739, 0.3791], ["O", 0.8081, 0.3529, 0.5613], ["Ta", 0.2909, 0.9912, 0.0475], ["O", 0.0411, 0.2147, 0.1016], ["O", 0.3904, 0.4223, 0.8079], ["O", 0.6425, 0.1795, 0.1599], ["Ta", 0.8129, 0.7484, 0.0412], ["O", 0.5203, 0.2986, 0.9887], ["Ta", 0.6739, 0.7097, 0.594], ["O", 0.9823, 0.1851, 0.6197], ["O", 0.4437, 0.8758, 0.3958], ["O", 0.6592, 0.6637, 0.775], ["O", 0.7143, 0.1189, 0.9584], ["O", 0.134, 0.5236, 0.4144], ["O", 0.8654, 0.0807, 0.1871], ["O", 0.1938, 0.0908, 0.9459], ["Ta", 0.6556, 0.3789, 0.5889], ["O", 0.4065, 0.6608, 0.8296], ["Ta", 0.7221, 0.5134, 0.8726], ["O", 0.9082, 0.5862, 0.4574], ["Ta", 0.0353, 0.0656, 0.1829], ["O", 0.508, 0.3888, 0.2451], ["O", 0.5847, 0.5525, 0.9503], ["O", 0.8885, 0.9189, 0.7741], ["Ta", 0.4302, 0.4683, 0.3726], ["Ta", 0.3551, 0.3645, 0.9681], ["O", 0.0295, 0.0629, 0.3537], ["O", 0.2753, 0.8243, 0.5953], ["Ta", 0.3049, 0.5488, 0.7462], ["Ta", 0.7387, 0.0478, 0.1084], ["O", 0.1106, 0.9002, 0.8106], ["Ta", 0.6576, 0.2466, 0.8719], ["O", 0.3356, 0.508, 0.0266], ["O", 0.7342, 0.3696, 0.9509], ["Ta", 0.5017, 0.977, 0.2795], ["O", 0.842, 0.7244, 0.6411], ["O", 0.2617, 0.8483, 0.9842], ["Ta", 0.8832, 0.7181, 0.3623], ["O", 0.0346, 0.6992, 0.2976], ["O", 0.3484, 0.6108, 0.5982], ["O", 0.6367, 0.21, 0.5721], ["O", 0.2108, 0.3201, 0.9314], ["O", 0.4658, 0.6243, 0.3969], ["Ta", 0.5438, 0.7122, 0.9064], ["Ta", 0.1875, 0.6385, 0.2947], ["O", 0.5483, 0.1561, 0.8018], ["O", 0.0111, 0.4187, 0.5976], ["O", 0.954, 0.766, 0.9585], ["O", 0.5449, 0.4089, 0.4772], ["O", 0.6616, 0.7658, 0.0022], ["O", 0.411, 0.0565, 0.9575], ["Nb", 0.9376, 0.5805, 0.6238], ["O", 0.0073, 0.3051, 0.8261], ["Ta", 0.1667, 0.4057, 0.5193], ["Ta", 0.2931, 0.6787, 0.9895], ["O", 0.7276, 0.7259, 0.4353], ["Nb", 0.0712, 0.1124, 0.5018], ["Ta", 0.1959, 0.9394, 0.6685], ["Ta", 0.3934, 0.7423, 0.4916], ["O", 0.3104, 0.5258, 0.277], ["O", 0.525, 0.8732, 0.8393], ["O", 0.9801, 0.0907, 0.9093], ["O", 0.8101, 0.5964, 0.9716], ["Ta", 0.9097, 0.3127, 0.6961], ["O", 0.3991, 0.9419, 0.1638], ["O", 0.8254, 0.7253, 0.2031], ["Ta", 0.4644, 0.016, 0.7958], ["O", 0.8158, 0.9213, 0.021], ["O", 0.617, 0.0269, 0.3977], ["O", 0.4512, 0.134, 0.276], ["O", 0.8547, 0.4833, 0.7507], ["Nb", 0.9799, 0.9244, 0.9082], ["O", 0.0271, 0.9421, 0.0851], ["O", 0.5214, 0.757, 0.5853], ["O", 0.3142, 0.0018, 0.7517], ["O", 0.3207, 0.388, 0.4635], ["O", 0.6337, 0.9445, 0.1828], ["O", 0.2119, 0.4407, 0.6724], ["O", 0.2016, 0.6692, 0.1278], ["O", 0.788, 0.2313, 0.7666], ["O", 0.8201, 0.0479, 0.5549], ["O", 0.5188, 0.0131, 0.6338], ["O", 0.3487, 0.2662, 0.1111], ["O", 0.1957, 0.0472, 0.1773], ["O", 0.4377, 0.7171, 0.0386]]}, "run_times": ["r²SCAN and HSE06 on the channel's crystal in our DFT code (8 atoms): 26 s on 16 vCPUs (Intel Xeon).", "melt, quench and vibrations of the glass with PET-MAD, 6 runs (98 atoms): 965 to 2,458 s each on 4 vCPUs (AMD EPYC, Intel Xeon).", "r²SCAN relaxation of the glass in our DFT code, 6 runs (98 atoms): 195 to 579 s each on 16 vCPUs (AMD EPYC, Intel Xeon).", "levels of the glass in our DFT code, once with HSE06 and twice with dielectric-dependent PBE0, 6 runs (98 atoms): 255 to 442 s each on 16 vCPUs (AMD EPYC, Intel Xeon).", "melt and quench of the insulator on the channel with PET-MAD, 10 runs (209 atoms): 498 to 1,234 s each on 16 vCPUs (AMD EPYC, Intel Xeon).", "r²SCAN relaxation of the stack in our DFT code, 10 runs (209 atoms): 103 to 604 s each on 16 vCPUs (AMD EPYC, Intel Xeon)."]}